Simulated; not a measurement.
{"formula": "CsBiMgTe3", "space_group": "P2_1/m", "property": "Bader charges", "method": {"name": "r²SCAN+rVV10, with Bader's analysis of the density", "program": "our DFT code", "known_error": "In our tests on over 100 crystals, our DFT code's and VASP's mean charges of an element differed by 0.01 e in the median, and by about 0.3 e at most, in perchlorates, where our DFT code's match a calculation with all the electrons."}, "notes": ["Sites are numbered by element in the order of the structure's list, and are given only where an element's atoms differ by 0.05 e or more.", "A Bader charge is not an oxidation state: in a salt it's usually smaller, and in an alloy it also counts how the atoms share the space.", "Our own script averages the atoms' charges, and gives any maximum of the density on a bond between two like atoms of a non-metal or metalloid to those atoms.", "The values leave out spin–orbit coupling.", "The remaining notes are on the crystal's structure and ground state.", "Without spin–orbit coupling, the gap in r²SCAN+rVV10 of a compound of Pb, Bi or Po can be far wider than the real one, as it is in PbTe and Bi₂Te₃.", "With spin–orbit coupling a gap in r²SCAN+rVV10 is usually too narrow, so it needn't be nearer the real one than the gap without."], "values": {"mean_charges_e": {"Cs": 0.78, "Bi": 0.85, "Mg": 1.59, "Te": -1.08}, "charges_of_unlike_sites_e": {"Te1": -1.03, "Te2": -0.69, "Te3": -1.5}, "mean_basin_volumes_Å3": {"Cs": 40.2, "Bi": 26.9, "Mg": 7.3, "Te": 51.5}}, "structure": {"cell": {"a": 10.203, "b": 4.57, "c": 10.89, "beta": 109.55}, "sites": [["Cs", "2e", 0.214, 0.25, 0.2498], ["Bi", "2e", 0.6702, 0.25, 0.1234], ["Mg", "2e", 0.0856, 0.25, 0.6136], ["Te", "2e", 0.1171, 0.25, 0.877], ["Te", "2e", 0.5282, 0.25, 0.8373], ["Te", "2e", 0.7981, 0.25, 0.4602]], "relaxed_in": "r²SCAN+rVV10", "starting_structure": "a calculated one from the Alexandria database"}, "ground_state": {"method": "r²SCAN+rVV10", "program": "our DFT code", "energy_above_hull_meV_per_atom": 13, "magnetic_order": "none"}, "notes_on_the_results": {"notes": ["The basins leave out 4% of the cell, where the density is under 0.001 electrons per bohr³."]}, "run_times": {"this_property": ["Our DFT code, r²SCAN+rVV10 single point with Bader charges (12 atoms, 80 k-points): 20 s on 16 vCPUs (Intel Xeon)."]}}